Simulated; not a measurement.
{"formula": "Cs6Ho21S34Cl", "space_group": "C2/m", "property": "refractive index and optical absorption", "method": {"name": "r²SCAN+rVV10 by independent particles, moved to HSE06's gap, without excitons, local fields, phonons or spin–orbit coupling", "program": "our DFT code", "known_error": "We have no test with 4f electrons held in the core, and in our tests on 54 other crystals with direct gaps over 1.2 eV, it missed the refractive index measured below the gap by 3% on average."}, "notes": ["The 4f electrons of Ho are held in the core, so every transition from or to them is missing, and the real crystal can absorb light below these onsets.", "The onsets share the error of HSE06's gap. In our tests on six semiconductors with 4f electrons in the core, HSE06's gap was narrower than the measured one, mostly an edge of absorption, by 0.35 eV on average and by up to 0.6.", "Coordinates of k are in the reciprocal axes of the conventional cell.", "The remaining notes are on the crystal's structure and ground state.", "Ho is calculated as trivalent, with its 4f electrons held in the core, so their moment and levels are left out. Its PAW file is pslibrary's, regenerated with an added f projector that was set by agreement with VASP.", "The gap in r²SCAN+rVV10 is usually too narrow, but the 4f levels that are left out, above all Pr's and Tb's, can really lie inside a wide gap, and make the real one narrower still."], "structure": {"cell": {"a": 17.046, "b": 19.401, "c": 12.917, "beta": 128.68}, "sites": [["Cs", "4i", 0.269, 0, 0.4162], ["Cs", "8j", 0.0719, 0.3773, 0.7294], ["Ho", "2a", 0, 0, 0], ["Ho", "4g", 0, 0.1987, 0], ["Ho", "4g", 0, 0.4004, 0], ["Ho", "4h", 0, 0.1002, 0.5], ["Ho", "4i", 0.2569, 0, 0.7429], ["Ho", "8j", 0.1279, 0.2006, 0.3766], ["Ho", "8j", 0.1368, 0.1019, 0.8933], ["Ho", "8j", 0.2456, 0.2088, 0.7511], ["S", "4i", 0.0736, 0, 0.6922], ["S", "4i", 0.1842, 0, 0.061], ["S", "4i", 0.4417, 0, 0.8194], ["S", "8j", 0.0512, 0.1004, 0.1817], ["S", "8j", 0.0607, 0.1938, 0.6889], ["S", "8j", 0.0699, 0.2972, 0.1862], ["S", "8j", 0.183, 0.1041, 0.5632], ["S", "8j", 0.1841, 0.8015, 0.0631], ["S", "8j", 0.1886, 0.2987, 0.5579], ["S", "8j", 0.1894, 0.3999, 0.0763], ["Cl", "2d", 0, 0.5, 0.5]], "relaxed_in": "r²SCAN+rVV10", "starting_structure": "a measured one from the Crystallography Open Database"}, "values": {"refractive_index_at_long_wavelengths": 2.26, "electronic_permittivity": 5.13, "refractive_index_at_589_nm": 2.39, "refractive_index_at_589_nm_by_polarisation": {"at 7° from a": 2.38, "along b": 2.39, "nearly perpendicular to the ab plane": 2.4}, "birefringence_at_long_wavelengths": 0.009, "birefringence_at_589_nm": 0.012, "abbe_number": 13, "onset_of_direct_absorption_at_1_per_μm_eV": 3.21, "onset_above_band_gap_eV": 0.45, "onset_of_direct_absorption_at_10_per_μm_eV": 3.66, "direct_absorption_at_589_nm_per_μm": 0, "efficiency_of_an_ideal_solar_cell_0.5_μm_thick_by_direct_absorption_percent": 2.9}, "ground_state": {"method": "r²SCAN+rVV10", "program": "our DFT code", "energy_above_hull_meV_per_atom": 0, "magnetic_order_without_4f_moments": "none"}, "notes_on_the_results": {"notes": ["Every transition is moved up by 0.56 eV, which makes the least direct gap 2.77 eV, as in HSE06. That is also its band gap, to within 0.02 eV.", "The transition across r²SCAN+rVV10's least direct gap, at the zone-boundary point k = (0, 1, 0), is forbidden or nearly so: its Kane energy 2|p|²/m is under 0.01 eV. The first transition at that point whose mean Kane energy is 1 eV or more lies 1.08 eV higher.", "Direct absorption that is under 1 per μm, but can still matter in a thick piece, begins at the least direct gap of 2.77 eV.", "Some polarisation reaches 1 per μm at 3.13 eV, and at 3.30 eV all of them do, a spread of 0.18 eV. The first polarisation lies at 9° from c and the last along b, 90° apart.", "Up to 10 eV, the mean ε₂, smoothed by 0.1 eV, has peaks of 5.5 at 4.5 eV and 6.7 at 7.6 eV.", "Sunlight (AM1.5G) offers 3.4 mA/cm² above the band gap of 2.76 eV, of which a film 500 nm thick on a mirror, with no reflection at its front, absorbs 1.3. With only the radiative loss of a perfect absorber with that gap, a film's efficiency would be 2.9%."]}, "run_times": {"this_property": ["Our DFT code, HSE06 single point with band energies (62 atoms, 4 k-points, bands at 6 k-points): 30 min on 32 vCPUs (AMD EPYC).", "Our DFT code, r²SCAN+rVV10 single point with independent-particle optics (62 atoms, 12 k-points, 649 bands, k·p interpolation between the k-points): 2.7 min on 16 vCPUs (AMD EPYC).", "Our DFT code, r²SCAN+rVV10 single point with independent-particle optics (62 atoms, 12 k-points, 1 k-point for the optics, 214 empty bands): 94 s on 16 vCPUs (AMD EPYC).", "Together these used 17 vCPU-hours."]}}